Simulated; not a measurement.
{"formula": "Sr4NiZn3", "space_group": "Pmm2", "property": "optical response and colour of a metal", "method": {"name": "r²SCAN", "program": "dft", "known_error": "In our tests on 21 metals, its reflectance near 633 nm missed the measured one by 4 percentage points in the median, but by 19 to 28 in copper, TiN and AuAl₂, and in an earlier test by 38 in VN."}, "notes": ["The spectrum is that of independent particles, without local fields or spin–orbit coupling. The free electrons' damping isn't calculated, but taken as 0.1 eV. The transitions between bands are smeared by 0.1 eV, and their lifetimes, which would smooth peaks and dips, are left out.", "A reflectance is a flat surface's at normal incidence, and the colour is that of its mirror reflection in daylight. They and ε are means over polarisations. The film is free-standing and has that mean ε, and the sunlight is AM1.5G. The sphere is far smaller than the wavelength, and a value for a range is a mean over photon energy. The dip is the lowest clear local minimum from 390 to 750 nm, and its place is only rough.", "The lowest plasmon is taken as the first energy at which ε₁ rises through zero with an ε₂ under 2, or under 5 if that zero is sharp. The strongest peak of energy loss can lie far higher. Over 8 eV ε₁ often grazes zero, so the plasmon can be many eV wide, and another zero could have counted. Its energy hasn't been tested against measurement."], "values": {"unscreened_plasma_energy_of_free_electrons_eV": 3.53, "least_unscreened_plasma_energy_over_polarisations_eV": 2.3, "polarisation_of_plasmon_and_onset": "along a", "lowest_plasmon_eV": 9.69, "interband_onset_eV": null, "reflectance_percent": {"450 nm": 56, "550 nm": 61, "633 nm": 64, "650 nm": 65}, "permittivity_at_633_nm": {"ε1": -8.3, "ε2": 9.7}, "dip_in_reflectance": {"wavelength_nm": 390, "reflectance_percent": 49}, "interband_ε2": {"0.5 eV": 67, "0.75 eV": 44, "1 eV": 29, "1.25 eV": 17, "1.5 eV": 14, "2 eV": 9.2, "3 eV": 4.3, "5 eV": 2.7}, "plasmonic_quality_−ε1/ε2_at_633_nm": 0.86, "colour_CIELAB": {"L*": 83, "a*": 1, "b*": 4, "C*": 4}, "sunlight_absorbed_by_an_opaque_piece_percent": 34, "daylight_through_a_10_nm_film_percent": 43, "width_of_hyperbolic_range_eV": 0.0, "absorption_of_a_small_sphere_in_water_um2_per_um3": {"400 to 700 nm": 36, "700 to 1350 nm": 6.4}, "mean_interband_ε2_from_800_to_2500_nm": 32}, "structure": {"cell": {"a": 4.43, "b": 4.592, "c": 11.751}, "sites": [["Sr", "1a", 0, 0, 0], ["Sr", "1b", 0, 0.5, 0.4796], ["Sr", "1c", 0.5, 0, 0.7031], ["Sr", "1d", 0.5, 0.5, 0.2089], ["Ni", "1a", 0, 0, 0.3069], ["Zn", "1b", 0, 0.5, 0.7919], ["Zn", "1c", 0.5, 0, 0.3936], ["Zn", "1d", 0.5, 0.5, 0.9073]], "relaxed_in": "r²SCAN", "starting_structure": "a calculated one from the Alexandria database"}, "ground_state": {"method": "r²SCAN", "program": "dft", "energy_above_hull_meV_per_atom": 32, "magnetic_order": "none"}, "notes_on_the_results": {"notes": ["The free electrons' plasma energy is 3.53 eV (4.5 along a, 3.4 along b and 2.3 along c). The plasmon is given for light polarised along a, where the crystal conducts best. With the transitions between bands, the lowest plasmon lies at 9.69 eV, where that polarisation's ε₁ rises through zero and ε₂, with the free electrons' part, is 0.66.", "Up to 8 eV, the mean ε₂ of the transitions between bands has a local peak of 2.9 at 4.8 eV. For light polarised along a, the ε₂ of the transitions between bands is already over 1 at 0.3 eV, the lowest energy that is looked at, so no onset is given. A clear window, in which it stays under 1 just above the plasmon, is looked for only where the plasmon lies under 5 eV.", "At 633 nm, by axis, ε is −12 + 8.4i along a, −6.0 + 8.1i along b and −6.9 + 13i along c. Depending on the polarisation, it reflects 74% along a, 59% along b and 60% along c, a contrast of 15 points.", "Between 0.5 and 5 eV, a small sphere of it in water absorbs with its most prominent peak at 3.56 eV, where its cross-section for each volume is 131 μm² per μm³ and ε is −3.2 + 1.6i for the polarisation that absorbs most. The sphere's plasmon needs ε₁ near −3.5 and a small ε₂.", "From 4.14 eV to 5.54 eV, ε₁ is negative for one polarisation and positive for another, and that is the widest of several such stretches. But to count as hyperbolic it has to be larger in size than ε₂ in both, and no such range is 0.05 eV wide. Within that stretch it comes nearest at 4.47 eV, where ε is −0.46 + 1.9i along a, 1.0 + 2.8i along b and −0.74 + 2.0i along c."]}, "run_times": {"this_property": ["r²SCAN single point with independent-particle optics (8 atoms, 240 k-points, 90 empty bands): 34 min on 4 vCPUs (AMD EPYC)."]}}